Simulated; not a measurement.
{"material": "amorphous Si₀.₆Zr₀.₄O₂ on InAlAs₂", "family": "amorphous insulators on silicon, germanium and other cubic channels", "design": {"channel": "InAlAs2", "host": "Si", "guest": "Zr", "share": 0.4, "nitrogen": 0}, "what": "one cell of amorphous Si₀.₆Zr₀.₄O₂", "formula": "Zr14O70Si21", "method": "Quenched from the melt with the learned potential PET-MAD, which also gave the vibrations, and relaxed with its cell in r²SCAN (our DFT code). The gap with vibrations is from one snapshot, so its difference from the gap at rest is noisy. A gap is at Γ. It passes over one filled level for every 20 anions, and up to as many empty ones that are spread over fewer than ten atoms. The optical permittivity is from r²SCAN in VASP.", "check_against_measurements": {"summary": "This method failed its check, against internal photoemission from one group on 12 channels and photoemission from seven groups on silicon. Between channels, a change in the insulator's conduction edge over the channel's valence edge was 0.68 eV off (root mean square), where 0.5 was allowed and predicting no change gives 0.70. A change of insulator was 0.69 eV off for electrons, against 0.64, and 0.87 for holes, against 0.92. Without silica, both were about twice as far off as predicting no change. Against internal photoemission, the conduction edges of insulators other than silica lay 0.5 eV too low on silicon, on average, and 0.5 eV too high on germanium. Barriers for holes were 0.7 eV too high on average, and Al₂O₃'s and HfO₂'s on silicon 0.9 to 2.3 eV too high. Nine of the alloy channels weren't compared, SiGe among them. The channel's gap, which the barrier for electrons subtracts, is unchecked, as are the density, the permittivity and the bonds.", "properties": {}}, "caveats": ["By our own rule, a cell is partly crystallised if its cations' strongest Bragg peak is over half a perfect crystal's. Glassy ones have 0.15 to 0.4 of it, and some lie between.", "The hybrid's gaps of these glasses can miss those of real films by about 2 eV either way. Silica's is 9.9 eV against a measured 8.9 (Afanas'ev and Stesmans, 2000)."], "quench_ps": 13.8, "partly_crystallised": false, "density_g_cm3": 3.296, "optical_permittivity_zz": 2.926, "gap_ev": {"r2scan": 4.922, "hse06": 6.095, "dielectric_dependent_pbe0": 7.801, "dielectric_dependent_pbe0_with_vibrations": 7.737}, "cations": {"Si": {"anions_around": 4.095, "median_bond_angstrom": 1.624}, "Zr": {"anions_around": 5.786, "median_bond_angstrom": 2.098}}, "largest_force_left_ev_angstrom": 0.05, "structure_from_learned_potential": {"lattice_angstrom": [[11.468, 0.0, 0.0], [0.0, 11.468, 0.0], [0.0, 0.0, 11.468]], "sites_fractional": [["Si", 0.0137, 0.9083, 0.9288], ["O", 0.8202, 0.5758, 0.674], ["O", 0.591, 0.1738, 0.9692], ["Si", 0.5387, 0.0427, 0.7179], ["O", 0.757, 0.7968, 0.8052], ["O", 0.6627, 0.1892, 0.2611], ["O", 0.7788, 0.6931, 0.0163], ["O", 0.2929, 0.1519, 0.2642], ["O", 0.0184, 0.1041, 0.5805], ["O", 0.107, 0.1941, 0.1316], ["O", 0.832, 0.1725, 0.0993], ["O", 0.2705, 0.6799, 0.9815], ["O", 0.8778, 0.5762, 0.2249], ["O", 0.0575, 0.8794, 0.2038], ["Zr", 0.782, 0.8706, 0.1174], ["Si", 0.1829, 0.6262, 0.6331], ["Zr", 0.8863, 0.5459, 0.0542], ["O", 0.8077, 0.6245, 0.4487], ["Si", 0.5132, 0.8811, 0.3752], ["Zr", 0.8129, 0.9234, 0.4173], ["O", 0.1739, 0.425, 0.8696], ["Si", 0.9644, 0.1414, 0.4569], ["Si", 0.2371, 0.3043, 0.8307], ["O", 0.6591, 0.5971, 0.2734], ["O", 0.6386, 0.8577, 0.9972], ["O", 0.4054, 0.3708, 0.5878], ["O", 0.9895, 0.2228, 0.9426], ["Zr", 0.4877, 0.2092, 0.2509], ["O", 0.3201, 0.65, 0.5735], ["O", 0.1203, 0.4203, 0.2676], ["O", 0.2122, 0.9756, 0.614], ["O", 0.4543, 0.5287, 0.7504], ["Si", 0.6857, 0.7482, 0.9178], ["Si", 0.9361, 0.5257, 0.7333], ["O", 0.0446, 0.0901, 0.3413], ["Zr", 0.4513, 0.5284, 0.5535], ["O", 0.2757, 0.4627, 0.1153], ["O", 0.471, 0.3584, 0.1643], ["O", 0.5754, 0.6718, 0.8886], ["Zr", 0.5302, 0.0179, 0.005], ["Si", 0.7318, 0.6092, 0.5694], ["O", 0.6007, 0.3691, 0.841], ["Si", 0.1014, 0.1556, 0.9976], ["Si", 0.4709, 0.4207, 0.8401], ["Zr", 0.0947, 0.3419, 0.5784], ["Zr", 0.1855, 0.7868, 0.1147], ["O", 0.2267, 0.953, 0.3329], ["Si", 0.7506, 0.1077, 0.1922], ["O", 0.801, 0.782, 0.2805], ["O", 0.519, 0.7747, 0.2802], ["Zr", 0.4014, 0.6713, 0.8564], ["Zr", 0.1263, 0.5911, 0.8928], ["Si", 0.729, 0.8441, 0.6739], ["Si", 0.4152, 0.4715, 0.1039], ["O", 0.4482, 0.9916, 0.3145], ["O", 0.7833, 0.2388, 0.8742], ["O", 0.4645, 0.5934, 0.1549], ["O", 0.0939, 0.0143, 0.9803], ["O", 0.6257, 0.5213, 0.5578], ["O", 0.3049, 0.9098, 0.1338], ["O", 0.6683, 0.0121, 0.1243], ["O", 0.4622, 0.2265, 0.4153], ["O", 0.2453, 0.6233, 0.7673], ["O", 0.0707, 0.7816, 0.9691], ["O", 0.4374, 0.0654, 0.6236], ["O", 0.9656, 0.3983, 0.6843], ["O", 0.0668, 0.5448, 0.0705], ["O", 0.4834, 0.0038, 0.8421], ["Zr", 0.3614, 0.2128, 0.551], ["O", 0.3939, 0.8073, 0.7573], ["O", 0.8344, 0.0933, 0.4471], ["O", 0.6435, 0.9214, 0.4088], ["O", 0.4275, 0.0835, 0.1269], ["O", 0.6116, 0.1639, 0.7381], ["O", 0.8318, 0.001, 0.2457], ["O", 0.2122, 0.1998, 0.9219], ["O", 0.9939, 0.2786, 0.4328], ["O", 0.205, 0.2672, 0.6965], ["O", 0.0492, 0.6129, 0.7178], ["O", 0.4422, 0.8388, 0.4861], ["O", 0.4406, 0.4862, 0.9637], ["O", 0.6752, 0.7357, 0.6001], ["O", 0.1563, 0.5015, 0.565], ["Si", 0.6449, 0.2355, 0.8542], ["Si", 0.7877, 0.641, 0.3096], ["O", 0.1473, 0.7643, 0.6002], ["O", 0.0073, 0.897, 0.4318], ["O", 0.8435, 0.8853, 0.598], ["O", 0.0089, 0.9146, 0.7894], ["Si", 0.8617, 0.2554, 0.9895], ["O", 0.889, 0.9173, 0.9965], ["Si", 0.5216, 0.6323, 0.2783], ["Si", 0.0858, 0.9484, 0.3233], ["Zr", 0.1417, 0.2477, 0.2938], ["Si", 0.3277, 0.0114, 0.2357], ["O", 0.3791, 0.3151, 0.8281], ["O", 0.4572, 0.567, 0.3826], ["O", 0.2152, 0.2563, 0.4619], ["O", 0.1913, 0.6506, 0.2235], ["Si", 0.163, 0.5195, 0.1789], ["O", 0.9364, 0.5423, 0.8768], ["O", 0.8424, 0.3857, 0.0402], ["Zr", 0.0492, 0.9287, 0.6209], ["Zr", 0.3212, 0.8406, 0.6053], ["O", 0.6332, 0.9458, 0.6773]]}, "structure_after_r2scan": {"lattice_angstrom": [[11.653, 0.185, 0.052], [0.185, 11.265, 0.106], [0.052, 0.106, 11.468]], "sites_fractional": [["Si", 0.0098, 0.9107, 0.9301], ["O", 0.8245, 0.5737, 0.6754], ["O", 0.5907, 0.1727, 0.9677], ["Si", 0.5358, 0.0385, 0.7194], ["O", 0.7556, 0.7921, 0.8046], ["O", 0.6624, 0.1889, 0.2637], ["O", 0.7767, 0.6879, 0.0161], ["O", 0.2911, 0.1523, 0.2635], ["O", 0.013, 0.1112, 0.5796], ["O", 0.1053, 0.1984, 0.1293], ["O", 0.8258, 0.1719, 0.0943], ["O", 0.2701, 0.6855, 0.9795], ["O", 0.8786, 0.5635, 0.2249], ["O", 0.0624, 0.8857, 0.2064], ["Zr", 0.7819, 0.8667, 0.1181], ["Si", 0.1846, 0.6295, 0.632], ["Zr", 0.8885, 0.5413, 0.0534], ["O", 0.807, 0.6087, 0.448], ["Si", 0.5198, 0.8791, 0.3785], ["Zr", 0.8152, 0.9242, 0.4168], ["O", 0.1753, 0.4277, 0.8697], ["Si", 0.9615, 0.1488, 0.4546], ["Si", 0.2375, 0.3047, 0.8299], ["O", 0.6625, 0.5923, 0.2705], ["O", 0.6422, 0.8582, 0.9993], ["O", 0.4067, 0.3709, 0.5876], ["O", 0.9853, 0.2195, 0.9393], ["Zr", 0.489, 0.2036, 0.2549], ["O", 0.32, 0.6518, 0.5718], ["O", 0.1226, 0.4246, 0.2707], ["O", 0.2085, 0.9833, 0.6108], ["O", 0.4504, 0.5306, 0.7514], ["Si", 0.6833, 0.7462, 0.918], ["Si", 0.9419, 0.529, 0.7355], ["O", 0.0447, 0.0944, 0.3417], ["Zr", 0.4561, 0.529, 0.5557], ["O", 0.2783, 0.4663, 0.1177], ["O", 0.4715, 0.3561, 0.1666], ["O", 0.5705, 0.6786, 0.8897], ["Zr", 0.532, 0.0169, 0.0078], ["Si", 0.7343, 0.6021, 0.5711], ["O", 0.597, 0.3682, 0.837], ["Si", 0.0988, 0.1557, 0.997], ["Si", 0.4673, 0.4192, 0.8419], ["Zr", 0.0948, 0.3449, 0.5752], ["Zr", 0.1859, 0.7937, 0.1112], ["O", 0.2274, 0.9519, 0.3399], ["Si", 0.7492, 0.1073, 0.1911], ["O", 0.8041, 0.7751, 0.282], ["O", 0.525, 0.7757, 0.28], ["Zr", 0.3985, 0.6756, 0.8545], ["Zr", 0.1254, 0.5975, 0.892], ["Si", 0.7306, 0.8413, 0.6721], ["Si", 0.4156, 0.4731, 0.106], ["O", 0.4459, 0.9909, 0.3217], ["O", 0.7801, 0.2298, 0.8665], ["O", 0.4662, 0.5941, 0.1565], ["O", 0.0922, 0.0108, 0.9848], ["O", 0.6284, 0.517, 0.5681], ["O", 0.3052, 0.9108, 0.1385], ["O", 0.6677, 0.0112, 0.1281], ["O", 0.4565, 0.2217, 0.4173], ["O", 0.2431, 0.6296, 0.7669], ["O", 0.0666, 0.7804, 0.9705], ["O", 0.4328, 0.0596, 0.6277], ["O", 0.9745, 0.3982, 0.6908], ["O", 0.0677, 0.5422, 0.0698], ["O", 0.4863, 0.9981, 0.8459], ["Zr", 0.3569, 0.2123, 0.5542], ["O", 0.3863, 0.8131, 0.7521], ["O", 0.8363, 0.0973, 0.442], ["O", 0.6476, 0.9223, 0.406], ["O", 0.4306, 0.0811, 0.1312], ["O", 0.604, 0.1619, 0.7361], ["O", 0.8329, 0.9979, 0.2434], ["O", 0.2075, 0.1963, 0.9183], ["O", 0.9921, 0.2873, 0.4311], ["O", 0.2092, 0.2707, 0.6948], ["O", 0.0502, 0.6184, 0.7171], ["O", 0.4545, 0.8322, 0.4916], ["O", 0.44, 0.4862, 0.9651], ["O", 0.6812, 0.7345, 0.596], ["O", 0.1568, 0.5053, 0.5641], ["Si", 0.6429, 0.2316, 0.8498], ["Si", 0.7888, 0.6313, 0.3093], ["O", 0.1482, 0.7703, 0.5972], ["O", 0.0083, 0.899, 0.434], ["O", 0.8432, 0.8852, 0.598], ["O", 0.0081, 0.9212, 0.7907], ["Si", 0.8562, 0.2517, 0.9807], ["O", 0.8859, 0.9198, 0.9967], ["Si", 0.5269, 0.6307, 0.2772], ["Si", 0.0885, 0.9499, 0.3268], ["Zr", 0.1422, 0.2485, 0.292], ["Si", 0.3283, 0.0098, 0.2403], ["O", 0.3776, 0.3138, 0.8316], ["O", 0.4653, 0.5668, 0.3847], ["O", 0.2132, 0.2548, 0.4621], ["O", 0.1863, 0.6553, 0.2201], ["Si", 0.1628, 0.5223, 0.1775], ["O", 0.9424, 0.5474, 0.8779], ["O", 0.8344, 0.3861, 0.0256], ["Zr", 0.0498, 0.9334, 0.6217], ["Zr", 0.3209, 0.8455, 0.598], ["O", 0.6322, 0.9436, 0.6748]]}, "run_times": ["r²SCAN and HSE06 on the channel's crystal in our DFT code (8 atoms): 322 s on 16 vCPUs (Intel Xeon).", "melt, quench and vibrations of the glass with PET-MAD, 6 runs (105 atoms): 914 to 1,838 s each on 4 vCPUs (AMD EPYC, Intel Xeon).", "r²SCAN relaxation of the glass in our DFT code, 6 runs (105 atoms): 167 to 313 s each on 16 vCPUs (AMD EPYC).", "levels of the glass in our DFT code, once with HSE06 and twice with dielectric-dependent PBE0, 6 runs (105 atoms): 193 to 270 s each on 16 vCPUs (AMD EPYC).", "melt and quench of the insulator on the channel with PET-MAD, 10 runs (250 atoms): 1,016 to 1,370 s each on 16 vCPUs (AMD EPYC).", "r²SCAN relaxation of the stack in our DFT code, 10 runs (250 atoms): 243 to 719 s each on 16 vCPUs (AMD EPYC, Intel Xeon)."]}